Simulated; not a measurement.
{"formula": "CoCrO4·H2O", "space_group": "C2/c", "property": "magnetic ordering temperature, exchange couplings and magnons", "method": {"name": "r²SCAN+U (U = 2.3 eV on Co and 1 eV on Cr) fit to collinear orders' energies, with a classical Monte Carlo", "program": "The DFT code and UppASD 6.0.2", "known_error": "On oxides and fluorides with a U it was mostly too low, and came within a quarter of the measured ordering temperature for 7 of 9 in our first test but only 1 of 11 in a second, where it gave 0.1 to 2 times the measured one, and it was far too high for a ferromagnetic iodide."}, "notes": ["These values belong to the calculated collinear order, which may well not be the real one, and another order would have others.", "The couplings are from the energies of collinear orders, with the relaxed crystal held. 16 runs were made, in cells of up to 36 atoms. The k-meshes have 24 to 48 points.", "The model leaves out anisotropy, which can hold a collinear order against a small gain.", "The Curie–Weiss temperature is much rougher than an ordering temperature, and can have the wrong sign where couplings compete.", "A coupling's neighbours are the number of such pairs that an atom of its first site has, on average.", "With the same couplings, quantum spins S would have mean-field and Curie–Weiss temperatures (S + 1)/S times as large as these classical ones.", "With a U the couplings and magnons may still be too strong. Classical spins order too low, which can hide that in the temperature.", "The remaining notes are on the crystal's structure and ground state.", "In our tests on oxides, the gap in r²SCAN with a U missed measured ones by 0.5 eV on average, and was about as often too wide as too narrow.", "r²SCAN+U can choose the wrong magnetic order, or give one to a crystal that really has none."], "caution": "Some of these results are doubtful; see the notes after them.", "structure": {"cell": {"a": 7.005, "b": 8.125, "c": 7.745, "beta": 117.97}, "sites": [["Co", "4a", 0, 0, 0], ["Cr", "4e", 0, 0.332, 0.25], ["O", "4e", 0, 0.869, 0.25], ["O", "8f", 0.1107, 0.2149, 0.1462], ["O", "8f", 0.1895, 0.4461, 0.4152], ["H", "8f", 0.1279, 0.2033, 0.7996]], "relaxed_in": "r²SCAN+U (U = 2.3 eV on Co and 1 eV on Cr)", "starting_structure": "a calculated one from the Open Quantum Materials Database"}, "values": {"neel_temperature_K": null, "mean_field_temperature_K": null, "curie_weiss_temperature_K": -56, "model_keeps_the_order": false, "magnon_bandwidth_meV": null, "mean_spins_with_what_they_induce_μB": {"Co": 3.0}, "chief_couplings": [{"pair": "Co–Co", "distance_Å": 3.87, "neighbours": 2, "spins": "opposed", "J_meV": -2.83}, {"pair": "Co–Co", "distance_Å": 5.36, "neighbours": 2, "spins": "parallel", "J_meV": -1.05}, {"pair": "Co–Co", "distance_Å": 5.57, "neighbours": 4, "spins": "opposed", "J_meV": -1.88}, {"pair": "Co–Co", "distance_Å": 6.21, "neighbours": 2, "spins": "opposed", "J_meV": 0.44}]}, "ground_state": {"method": "r²SCAN+U", "program": "dft", "energy_above_hull_meV_per_atom": 0, "magnetic_order": "antiferromagnetic"}, "notes_on_the_results": {"notes": ["They are fitted to E = −Σ J e·e over pairs of unit vectors, so a positive J favours parallel spins. There are 7 couplings, out to 7.6 Å, which take in those of longer bonds. Of the couplings, 3 are too small to tell from none, and taken as none. The fit has no separate term for one bond within that reach, at 7.52 Å, so its coupling is either missing or taken in by others. The fit misses the energies by 0.02 meV per spin, where those energies span 12 meV per spin.", "All of one atom's couplings add up to: Co +10.2 meV. In such a sum each counts as positive where it favours this order. In the model, parallel spins lie 12 meV per spin above this order, with the structure held.", "Cooled in UppASD, the model ends in a spiral or canted state, 0.09 meV per spin below this order. That gain is 1.7% of the cooled state's energy. In that state the Co–Co pairs at 5.36 Å that are parallel in this order have a mean cosine of +0.62, and the Co–Co pairs at 5.57 Å that are opposed in this order have a mean cosine of −0.90.", "In a classical Monte Carlo (UppASD) the cooled state orders at 22 K, against 40 K in mean field. Since that state isn't the collinear order that was calculated, neither of its temperatures is given as a value."]}, "run_times": {"this_property": ["r²SCAN+U single point, 15 runs (spin-polarised): from 11 s (18 atoms, 48 k-points) to 60 s (36 atoms, 30 k-points) on 16 vCPUs (Intel Xeon), summing to 8.3 min.", "r²SCAN+U single point (18 atoms, 48 k-points, spin-polarised): 36 s on 4 vCPUs (Intel Xeon).", "UppASD, classical Heisenberg Monte Carlo temperature scan with the model's ground state (2 spins and 10 couplings per cell, supercells of some thousands of spins): 43 s on 16 vCPUs (AMD EPYC).", "Together these used 2.5 vCPU-hours."]}}